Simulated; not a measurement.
{"property": "core-level binding energies and their shifts (XPS)", "molecule": "neopentane", "molecule_name": "neopentane", "structure_from": "One conformer of a single free molecule, which r²SCAN+rVV10 in our DFT code relaxed from the learned potential OrbMol's. Some such vapours are largely dimers, and some of these compounds may never have been made.", "definition": "A binding energy is the energy that takes one electron out of that atom's core shell, with the other electrons relaxed and the nuclei held, as in the main line of an X-ray photoelectron spectrum (XPS). It counts from the vacuum level. A shift is this line less the other, so that a positive one is a higher binding energy. Its initial-state part is the change in the depth of the shell's Kohn–Sham level without a hole, and its final-state part is the rest, which is negative where the hole is better screened. Satellites, multiplets and vibrations are left out.", "method": "Plane-wave PAW DFT in VASP 6.6.1, in r²SCAN, HSE06, RPBE and PBEsol, all on that one structure, with a cutoff of 450 eV, real-space projectors, Gaussian smearing of 0.05 eV and a cube 15 Å wide, with the Coulomb kernel cut off. The PAW files are C and H. Each energy is the difference of two self-consistent total energies, with and without the hole (ΔSCF). The hole is spherical and has no spin, and the rest of the core is frozen. The runs have no spin. The electron leaves the molecule. With a hole the bands' fillings are held, with few or no empty bands, so VASP's warnings of too few bands and of their order are expected. The energy is minimised until a step gains under 3 meV, or for at most 40 steps (twice, if those still gain over 30), in PBEsol from the ground state's orbitals, and then in each other functional from the last one's. That aims at the state which grows out of the ground state, though where the hole pulls an empty level down, electrons can drift into it. Charges are Bader's, from critic2, and count the hole's own. They're only a rough guide to a shift, since a hole makes its atom's basin swell, and the border between two atoms of one element moves easily.", "scale": "The calculation gives only differences, so each functional is made to match one measured line of each element, which no shift depends on: C 1s at 290.84 eV in CH4 gas (as given by Wang and Chong, 2025).", "known_errors": "Our lab check was on free molecules. r²SCAN missed 90 measured shifts between two gases or two atoms of one by 0.14 eV on average, or 7% of their mean size (HSE06 by 0.16 eV, RPBE by 0.21 eV and PBEsol by 0.17 eV), and by 0.8 at most, and had the right sign in 86 of the 86 of 0.2 eV or more. That met our own marks. On the molecules by which we chose the PAW files, r²SCAN's shifts differed on average from those of all-electron PySCF, whose whole core relaxes, by 0.05 eV for C (1%; 10 molecules; 0.03 eV in the final-state part alone). A line also depends on its structure: bonds 0.02 Å shorter moved one molecule's Hf 4f by 0.22 eV.", "second_code": "PySCF repeated the shifts on the same structures, also with a spherical hole that has no spin, but always in the line's own shell, and with the whole core relaxed. Its r²SCAN has all electrons, scalar relativity (X2C), and Dyall's triple-zeta basis, with its core functions on the hole's atom. That missed 84 of our check's measured shifts by 0.14 eV on average, or 7%, where VASP's r²SCAN missed them by 0.13. Its CCSD(T) correlates the valence of a Hartree–Fock state, in which our own script holds the hole as a fixed potential. It has no relativity, and def2-TZVP, which is uncontracted on the hole's atom. That missed 59 of our check's measured shifts by 0.07 eV on average, or 3%, where VASP's r²SCAN missed them by 0.10.", "lines": [{"line": "C 1s", "atom": "C1", "which_is": "C bonded to 3 H and C", "atoms_like_it_with_itself": 4, "bond_lengths_ang": {"H": [1.09, 1.09, 1.09], "C": [1.53]}, "binding_energy_eV": {"r²SCAN": 290.27, "HSE06": 290.29, "RPBE": 290.25, "PBEsol": 290.31}, "shifts": [{"from": "free CH4's C bonded to 4 H", "eV": {"r²SCAN": -0.57, "HSE06": -0.55, "RPBE": -0.59, "PBEsol": -0.53}, "initial-state_part_in_r²SCAN_eV": 0.11, "final-state_part_in_r²SCAN_eV": -0.68}], "that_shift_in_PySCF": {"eV": {"r²SCAN": -0.57, "CCSD(T)": -0.52}}, "in_r²SCAN": {"bader_charge_without_and_with_the_hole_e": [0.08, -1.06]}}, {"line": "C 1s", "atom": "C2", "which_is": "C bonded to 4 C", "atoms_like_it_with_itself": 1, "bond_lengths_ang": {"C": [1.53, 1.53, 1.53, 1.53]}, "binding_energy_eV": {"r²SCAN": 290.69, "HSE06": 290.75, "RPBE": 290.67, "PBEsol": 290.85}, "shifts": [{"from": "free CH4's C bonded to 4 H", "eV": {"r²SCAN": -0.15, "HSE06": -0.09, "RPBE": -0.17, "PBEsol": 0.01}, "initial-state_part_in_r²SCAN_eV": 0.89, "final-state_part_in_r²SCAN_eV": -1.04}], "that_shift_in_PySCF": {"eV": {"r²SCAN": -0.17, "CCSD(T)": -0.27}}, "in_r²SCAN": {"bader_charge_without_and_with_the_hole_e": [0.11, -1.01]}}], "agreement_of_the_functionals": {"shifts_whose_sign_they_agree_on": 1, "shifts_whose_sign_they_disagree_on": 0, "other_shifts_within_0.1_eV_of_zero_in_one_or_more": 1, "their_mean_span": "0.12 eV, or 34% of the shifts' mean size"}, "structure": {"about": "In Å. The atoms with lines are numbered.", "atoms": ["C1 0.00 0.00 0.00", "C2 0.37 0.65 1.34", "C 1.60 1.53 1.15", "C -0.80 1.50 1.83", "C 0.67 -0.44 2.37", "H 1.41 2.32 0.42", "H 2.45 0.95 0.80", "H 1.89 2.01 2.09", "H -0.88 -0.64 0.11", "H 0.82 -0.62 -0.37", "H -0.22 0.76 -0.76", "H -0.57 1.98 2.78", "H -1.70 0.89 1.97", "H -1.04 2.29 1.11", "H 1.51 -1.07 2.04", "H 0.94 0.00 3.33", "H -0.19 -1.09 2.52"]}, "run_times": ["a molecule's ground state and core hole in PySCF, in r²SCAN, 2 runs (17 atoms): 196 to 203 s each on 16 vCPUs (AMD EPYC).", "a molecule's ground state and core hole in PySCF, in CCSD(T), 2 runs (17 atoms): 754 to 889 s each on 16 vCPUs (AMD EPYC)."]}